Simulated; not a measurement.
{"formula": "CuAl2", "space_group": "I4/mcm", "property": "dilute substitutional solute", "of": {"solute": "Sc"}, "method": {"name": "r²SCAN supercell, relaxed in a fixed cell and corrected for its strain", "program": "dft", "known_error": "In pure non-magnetic metals, plain r²SCAN missed 22 measured heats of solution by 0.13 eV on average and up to 0.5, 32 changes of volume by 0.6 Å³ and up to 3.8, with transition metals' the worst, and 18 bindings with a vacancy by 0.07 eV and up to 0.2, and all three heats at saturation were 0.3 to 0.7 eV too high; no compound was checked."}, "notes": ["One atom of Sc took the place of one of Al or Cu in a supercell of 48 atoms that repeats every 9.6 Å, and the atoms were relaxed in the fixed cell. Each of two unlike sites was calculated.", "The remaining notes are on the crystal's structure and ground state.", "A real form can lie above another if it is made at high pressure or temperature. DFT can also misrank two forms, as r²SCAN puts rutile above anatase, and hcp Co above bcc."], "values": {"replaces": "Al", "heat_of_solution_from_its_element_eV": -0.95, "chemical_potential_of_the_replaced_atom_for_that_heat_from_its_element_eV": 0.0, "heat_of_solution_at_saturation_eV": 1.19, "change_of_volume_Å3_per_solute_atom": 7.5, "strongest_binding_with_a_neighbouring_vacancy_eV": 1.13, "that_vacancy_is_of": "Al"}, "structure": {"cell": {"a": 5.997, "c": 4.805}, "sites": [["Cu", "4a", 0, 0, 0.25], ["Al", "8h", 0.1594, 0.6594, 0]], "relaxed_in": "r²SCAN", "starting_structure": "a measured one from the Crystallography Open Database"}, "ground_state": {"method": "r²SCAN", "program": "dft", "energy_above_hull_meV_per_atom": 52, "magnetic_order": "none"}, "notes_on_the_results": {"notes": ["Its heat of solution on Al is −0.95 eV, counted from hcp Sc (space group P6_3/mmc, ferromagnetic in r²SCAN, unlike the real metal; the moments lower that metal by about 40 meV per Sc atom), so dissolving it gives off heat. That is for the growth of the host that favours the solute most, with a chemical potential, counted from the element at 0 K, of 0.00 eV for Al, in equilibrium with elemental Al. The heat would be 1.21 eV on Cu, in the growth that favours each. At saturation the heat on Al is 1.19 eV, with chemical potentials, counted from the elements at 0 K, of −2.14 eV for Sc and 0.00 eV for Al, in equilibrium with elemental Al, solid Cu₂Al₃ from the Materials Project and solid ScCu₅Al₇ (structure by analogy). That heat depends on how stable solid ScCu₅Al₇ really is, for which only a predicted structure was used. The higher the heat at saturation, the less dissolves.", "With the Sc on Al, relaxing moves the nearest atoms: 4 Cu by 0.03 Å outwards; 3 Al by between 0.13 Å inwards and 0.69 Å outwards. The Sc ends 0.55 Å off the site, and as nearest neighbours has 4 Cu at 2.80 Å and 9 Al at 2.84 to 3.07 Å. By the cell's stress and the host's bulk modulus, each atom of Sc would swell the crystal by 7.5 Å³, or 52% of a mean atom's volume. For the fixed cell's strain, 0.02 eV has been taken off its energy there. The Sc has next to no moment.", "On Cu the Sc would change the volume by +18.0 Å³, ends 0.68 Å off the site, and has 2 Cu at 2.52 Å and 8 Al at 2.64 to 3.00 Å.", "Its binding energy with a vacancy of Al at 2.70 Å is 1.13 eV, so they attract. There the Sc, which is on Al, moves 1.33 Å towards the empty site, which is 49% of the way. With other neighbours it is −0.05 eV for Cu at 2.56 Å, −0.10 eV for Al at 2.85 Å, −0.11 eV for Al at 3.19 Å and −0.23 eV for Al at 3.19 Å, and no more for the rest. Each is counted from the solute and the vacancy in cells of their own, with every cell corrected for its strain. A lone vacancy takes 0.64 eV on Cu and 1.35 eV on Al, in the growth for which the heat of solution is given. The vacancies' order may differ at other chemical potentials. No other form of a vacancy was sought, such as one in which another element's atom has moved in or two neighbours have bonded, and that can be much cheaper. A vacancy of Al is rare on its own, as it takes over 0.3 eV more than the cheapest. But at its best place beside the Sc it's cheaper than any lone vacancy, and no other there is over 0.3 eV cheaper still, so its binding counts.", "No site between the atoms was calculated. Each cell without a vacancy was relaxed again after the Sc had been pushed 0.3 Å off its place, so that no symmetry could hold it. That lowered the cell's energy by 0.27 eV for the lone Sc on Cu, and the results above are for that form. The cells with a vacancy kept their starting symmetry. A lower form may still have been missed. Zero-point motion and the entropy of vibrations are left out.", "The remaining notes are on the crystal's structure and ground state.", "The crystal lies 52 meV per atom above another structure of this formula, one from the Materials Project in space group Fm-3m."]}, "run_times": {"this_property": ["Choice of a supercell: 2 s on 16 vCPUs (Intel Xeon).", "r²SCAN single point, 10 runs: from 9 s (6 atoms, 12×12×12 k-mesh) to 7.0 min (47 atoms, 3×3×3 k-mesh, spin-polarised) on 4 vCPUs, summing to 38 min.", "r²SCAN single point, 21 runs: from 24 s (48 atoms, 3×3×3 k-mesh, spin-polarised) to 6.7 min (48 atoms, 6×6×6 k-mesh) on 16 vCPUs, summing to 29 min.", "r²SCAN relaxation in a fixed cell, 23 runs (3×3×3 k-mesh): from 16 s (48 atoms, 5 steps) to 2.8 min (48 atoms, 8 steps) on 16 vCPUs, summing to 17 min.", "Together these used 15 vCPU-hours.", "Its runs, timed or not, include those on the perfect crystal, but not any shared ones behind its elements' energies and its competing phases."]}}